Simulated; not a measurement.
{"material": "Cd(0001) on TaC(001) (rock salt structure)", "family": "metal films on conducting carbides and nitrides", "design": {"metal": "Cd(0001)", "substrate": "TaC(001)"}, "interface": "Cd(0001) on TaC(001) (rock salt structure)", "metal_structure": "hcp", "model": "A clean film on a clean face, at 0 K. It is strained to a common cell with at least six of its atoms to a layer, and never to a smaller one or a multiple of that, even where the two lattices match, so it usually meets the face at many different sites. The work of adhesion is the work to part them, or twice the metal's surface energy if that is less. The contact angle follows from it by the Young–Dupré equation.", "method": "r²SCAN+rVV10 with PAW at 450 eV, in the DFT code. The learned potential PET-MAD searched for the face's reconstruction and the film's placing, and DFT relaxed the lowest that it found, with the ceramic's lower half held and the film's outer layers rigid. There is no dipole correction. Each material's crystal and surface energy, and an insulator's band edges, were calculated once beforehand, and aren't among this design's timed runs.", "check_against_measurements": {"summary": "The work of adhesion was compared with published wetting, mostly read at second hand (Samsonov 1980, Xiao 1996, Nicholas 1998, Frage 2002, and others). Nearly all is of liquid drops, whose works were divided by 0.78, the median ratio of the liquids' measured tensions to the calculated surface energies. Only six pairs on these crystals were scored, too few for a verdict. Changes between Ag, Cu, Co and Ni on TiN were 0.89 J/m² off, against 1.68 for predicting none. The one change of substrate was 2.7 J/m² off, against a single doubtful angle for Co on ZrN, so the least change is supported only for a change of metal. On TiN and TiC, Ag, Cu, Co and Sn came out 0.5 to 1.2 J/m² too high. Pairs that reacted in the laboratory or were disputed were left out, though some are allowed here, such as Co on TiC. The angle was not scored, and the height is unchecked. Those six are all on the rock salt structure. Two that were found later, Cu on Mo₂C and Ag on Ti₂SnC, were missed by 0.1 and 0.2 J/m². The second was calculated to wet fully, so its value is just twice silver's surface energy. The other structures are unchecked, as are films of Sb, Bi and compounds.", "properties": {"work of adhesion": {"bar": "missed, with an error in a change of 1.30 J/m² where at most 0.45 was allowed, on 4 independent changes where 8 were needed", "least_change_taken_as_resolved": "1.5 J/m²"}}}, "work_of_adhesion_J_per_m2": 0.92, "work_to_part_J_per_m2": 1.14, "work_to_part_before_sides_relax_J_per_m2": 1.32, "work_to_part_by_PET_MAD_J_per_m2": 0.56, "given_back_as_sides_relax_J_per_m2": {"film": 0.04, "ceramic": 0.14}, "contact_angle_degrees": 0, "metal_surface_energy_J_per_m2": 0.46, "ceramic_surface_energy_mean_of_both_faces_J_per_m2": 2.14, "first_layer_above_highest_ceramic_atom_angstrom": 2.79, "first_layer_to_nearest_ceramic_atom": {"Cd–C": {"least_angstrom": 2.51, "mean_angstrom": 3.07, "film_atoms": 14, "film_atoms_near_the_least": 5, "near_means_within_angstrom": 0.35}, "Cd–Ta": {"least_angstrom": 3.13, "mean_angstrom": 3.18, "film_atoms": 14, "film_atoms_near_the_least": 14, "near_means_within_angstrom": 0.35}}, "in_the_top_angstrom_of_a_cell_of_the_bare_face": "1 C and 1 Ta", "area_angstrom2": 109.1, "film_principal_strains": [0.0609, -0.0375], "angle_as_laid_between_film_shortest_in_plane_bond_and_face_shortest_repeat_degrees": 13.0, "k_mesh": [3, 3, 1], "structure_relaxed_by_PET_MAD": {"cell_angstrom": [[3.15, 9.449, 0.0], [-9.449, 6.299, 0.0], [0.0, 0.0, 29.049]], "elements": ["C", "C", "C", "C", "C", "C", "C", "C", "C", "C", "C", "Ta", "Ta", "Ta", "Ta", "Ta", "Ta", "Ta", "Ta", "Ta", "Ta", "Ta", "C", "C", "C", "C", "C", "C", "C", "C", "C", "C", "C", "Ta", "Ta", "Ta", "Ta", "Ta", "Ta", "Ta", "Ta", "Ta", "Ta", "Ta", "C", "C", "C", "C", "C", "C", "C", "C", "C", "C", "C", "Ta", "Ta", "Ta", "Ta", "Ta", "Ta", "Ta", "Ta", "Ta", "Ta", "Ta", "C", "C", "C", "C", "C", "C", "C", "C", "C", "C", "C", "Ta", "Ta", "Ta", "Ta", "Ta", "Ta", "Ta", "Ta", "Ta", "Ta", "Ta", "Cd", "Cd", "Cd", "Cd", "Cd", "Cd", "Cd", "Cd", "Cd", "Cd", "Cd", "Cd", "Cd", "Cd", "Cd", "Cd", "Cd", "Cd", "Cd", "Cd", "Cd", "Cd", "Cd", "Cd", "Cd", "Cd", "Cd", "Cd", "Cd", "Cd", "Cd", "Cd", "Cd", "Cd", "Cd", "Cd", "Cd", "Cd", "Cd", "Cd", "Cd", "Cd", "Cd", "Cd", "Cd", "Cd", "Cd", "Cd", "Cd", "Cd", "Cd", "Cd", "Cd", "Cd", "Cd", "Cd"], "positions_angstrom": [[-4.726, 7.873, 5.5], [-4.726, 11.023, 5.5], [-4.726, 14.172, 5.5], [-1.576, 4.724, 5.5], [-1.576, 7.873, 5.5], [-1.576, 11.023, 5.5], [-4.726, 4.724, 5.5], [-7.875, 7.873, 5.5], [1.574, 4.724, 5.5], [1.574, 7.873, 5.5], [-1.576, 1.574, 5.5], [-6.3, 6.298, 5.703], [-6.3, 9.448, 5.703], [-6.3, 12.598, 5.703], [-3.15, 3.149, 5.703], [-3.15, 6.298, 5.703], [-3.15, 9.448, 5.703], [-3.15, 12.598, 5.703], [3.149, 9.448, 5.703], [-0.001, 3.149, 5.703], [-0.001, 6.298, 5.703], [-0.001, 9.448, 5.703], [-6.299, 6.299, 7.799], [-6.299, 9.449, 7.799], [-6.299, 12.599, 7.799], [-3.15, 3.15, 7.799], [-3.15, 6.299, 7.799], [-3.15, 9.449, 7.799], [-3.15, 12.599, 7.799], [0.0, 0.0, 7.799], [0.0, 3.15, 7.799], [0.0, 6.299, 7.799], [0.0, 9.449, 7.799], [-4.724, 7.874, 7.799], [-4.724, 11.024, 7.799], [-4.724, 14.173, 7.799], [-1.575, 4.724, 7.799], [-1.575, 7.874, 7.799], [-1.575, 11.024, 7.799], [-4.724, 4.724, 7.799], [-7.874, 7.874, 7.799], [1.575, 4.724, 7.799], [1.575, 7.874, 7.799], [-1.575, 1.575, 7.799], [-4.72, 7.873, 10.062], [-4.727, 11.024, 10.062], [-4.723, 14.172, 10.064], [-1.567, 4.723, 10.064], [-1.573, 7.875, 10.06], [-1.574, 11.024, 10.057], [-4.724, 4.725, 10.051], [-7.869, 7.869, 10.074], [1.578, 4.725, 10.05], [1.579, 7.882, 10.068], [-1.572, 1.58, 10.066], [-6.29, 6.305, 9.996], [-6.298, 9.438, 9.998], [-6.306, 12.595, 9.994], [-3.155, 3.152, 9.99], [-3.147, 6.302, 9.994], [-3.15, 9.448, 9.996], [-3.145, 12.595, 9.992], [0.005, 0.007, 10.0], [0.018, 3.151, 9.995], [0.007, 6.311, 9.994], [-0.006, 9.451, 9.995], [-6.296, 6.286, 12.326], [-6.293, 9.443, 12.309], [-6.299, 12.603, 12.326], [-3.145, 3.151, 12.317], [-3.139, 6.288, 12.305], [-3.154, 9.455, 12.303], [-3.155, 12.602, 12.308], [3.151, 9.453, 12.331], [0.004, 3.151, 12.33], [0.0, 6.308, 12.297], [0.002, 9.461, 12.318], [-4.707, 7.857, 12.166], [-4.71, 11.022, 12.158], [-4.716, 14.173, 12.156], [-1.588, 4.727, 12.158], [-1.588, 7.883, 12.159], [-1.592, 11.036, 12.154], [-4.715, 4.708, 12.147], [-7.874, 7.856, 12.174], [1.577, 4.729, 12.141], [1.59, 7.9, 12.165], [-1.575, 1.586, 12.158], [-7.332, 14.778, 15.447], [-7.996, 17.677, 15.546], [-10.805, 18.876, 14.984], [-13.8, 20.038, 15.519], [-5.827, 19.413, 14.849], [-8.617, 20.664, 15.405], [-11.652, 21.845, 14.908], [-5.042, 16.63, 15.377], [-6.348, 22.334, 14.794], [-9.354, 23.603, 15.033], [-12.286, 24.821, 14.828], [-6.958, 25.307, 14.829], [-9.96, 26.57, 15.253], [-3.404, 21.46, 14.836], [-5.606, 15.119, 18.084], [-6.237, 18.062, 18.057], [-9.224, 19.173, 18.031], [-12.084, 20.253, 18.011], [-3.99, 19.803, 17.535], [-6.9, 20.939, 17.97], [-9.893, 22.111, 17.835], [-12.754, 23.198, 17.964], [-4.66, 22.672, 18.018], [-7.583, 23.832, 17.771], [-10.528, 24.998, 17.896], [-8.546, 16.191, 18.099], [-11.407, 17.312, 17.89], [-11.228, 27.887, 18.076], [-7.221, 14.754, 20.764], [-7.896, 17.678, 20.764], [-10.82, 18.803, 20.764], [-13.745, 19.928, 20.764], [-5.646, 19.478, 20.764], [-8.571, 20.603, 20.764], [-11.495, 21.728, 20.764], [-4.971, 16.554, 20.764], [-6.321, 22.403, 20.764], [-9.246, 23.528, 20.764], [-12.17, 24.653, 20.764], [-6.996, 25.328, 20.764], [-9.921, 26.452, 20.764], [-3.396, 21.278, 20.764], [-5.496, 14.979, 23.549], [-6.171, 17.904, 23.549], [-9.096, 19.028, 23.549], [-12.02, 20.153, 23.549], [-3.921, 19.703, 23.549], [-6.846, 20.828, 23.549], [-9.771, 21.953, 23.549], [-12.695, 23.078, 23.549], [-4.596, 22.628, 23.549], [-7.521, 23.753, 23.549], [-10.446, 24.878, 23.549], [-8.421, 16.104, 23.549], [-11.346, 17.228, 23.549], [-11.12, 27.802, 23.549]]}, "structure_relaxed_by_DFT": {"cell_angstrom": [[3.15, 9.449, 0.0], [-9.449, 6.299, 0.0], [0.0, 0.0, 29.049]], "elements": ["C", "C", "C", "C", "C", "C", "C", "C", "C", "C", "C", "Ta", "Ta", "Ta", "Ta", "Ta", "Ta", "Ta", "Ta", "Ta", "Ta", "Ta", "C", "C", "C", "C", "C", "C", "C", "C", "C", "C", "C", "Ta", "Ta", "Ta", "Ta", "Ta", "Ta", "Ta", "Ta", "Ta", "Ta", "Ta", "C", "C", "C", "C", "C", "C", "C", "C", "C", "C", "C", "Ta", "Ta", "Ta", "Ta", "Ta", "Ta", "Ta", "Ta", "Ta", "Ta", "Ta", "C", "C", "C", "C", "C", "C", "C", "C", "C", "C", "C", "Ta", "Ta", "Ta", "Ta", "Ta", "Ta", "Ta", "Ta", "Ta", "Ta", "Ta", "Cd", "Cd", "Cd", "Cd", "Cd", "Cd", "Cd", "Cd", "Cd", "Cd", "Cd", "Cd", "Cd", "Cd", "Cd", "Cd", "Cd", "Cd", "Cd", "Cd", "Cd", "Cd", "Cd", "Cd", "Cd", "Cd", "Cd", "Cd", "Cd", "Cd", "Cd", "Cd", "Cd", "Cd", "Cd", "Cd", "Cd", "Cd", "Cd", "Cd", "Cd", "Cd", "Cd", "Cd", "Cd", "Cd", "Cd", "Cd", "Cd", "Cd", "Cd", "Cd", "Cd", "Cd", "Cd", "Cd"], "positions_angstrom": [[-4.726, 7.873, 5.5], [-4.726, 11.023, 5.5], [-4.726, 14.172, 5.5], [-1.576, 4.724, 5.5], [-1.576, 7.873, 5.5], [-1.576, 11.023, 5.5], [-4.726, 4.724, 5.5], [-7.875, 7.873, 5.5], [1.574, 4.724, 5.5], [1.574, 7.873, 5.5], [-1.576, 1.574, 5.5], [-6.3, 6.298, 5.703], [-6.3, 9.448, 5.703], [-6.3, 12.598, 5.703], [-3.15, 3.149, 5.703], [-3.15, 6.298, 5.703], [-3.15, 9.448, 5.703], [-3.15, 12.598, 5.703], [3.149, 9.448, 5.703], [-0.001, 3.149, 5.703], [-0.001, 6.298, 5.703], [-0.001, 9.448, 5.703], [-6.299, 6.299, 7.799], [-6.299, 9.449, 7.799], [-6.299, 12.599, 7.799], [-3.15, 3.15, 7.799], [-3.15, 6.299, 7.799], [-3.15, 9.449, 7.799], [-3.15, 12.599, 7.799], [0.0, 0.0, 7.799], [0.0, 3.15, 7.799], [0.0, 6.299, 7.799], [0.0, 9.449, 7.799], [-4.724, 7.874, 7.799], [-4.724, 11.024, 7.799], [-4.724, 14.173, 7.799], [-1.575, 4.724, 7.799], [-1.575, 7.874, 7.799], [-1.575, 11.024, 7.799], [-4.724, 4.724, 7.799], [-7.874, 7.874, 7.799], [1.575, 4.724, 7.799], [1.575, 7.874, 7.799], [-1.575, 1.575, 7.799], [-4.723, 7.869, 10.047], [-4.724, 11.018, 10.05], [-4.722, 14.17, 10.05], [-1.572, 4.723, 10.05], [-1.578, 7.873, 10.047], [-1.572, 11.024, 10.046], [-4.725, 4.719, 10.048], [-7.873, 7.87, 10.042], [1.574, 4.722, 10.034], [1.575, 7.87, 10.04], [-1.577, 1.569, 10.05], [-6.296, 6.296, 9.974], [-6.295, 9.447, 9.977], [-6.296, 12.594, 9.974], [-3.147, 3.151, 9.973], [-3.146, 6.295, 9.976], [-3.149, 9.448, 9.978], [-3.154, 12.591, 9.974], [0.0, -0.006, 9.967], [0.001, 3.145, 9.97], [-0.004, 6.3, 9.976], [-0.007, 9.439, 9.977], [-6.298, 6.295, 12.241], [-6.294, 9.44, 12.254], [-6.303, 12.595, 12.266], [-3.142, 3.141, 12.244], [-3.14, 6.288, 12.244], [-3.152, 9.45, 12.236], [-3.159, 12.605, 12.239], [3.147, 9.448, 12.264], [0.008, 3.146, 12.267], [0.005, 6.297, 12.248], [-0.001, 9.446, 12.254], [-4.709, 7.843, 12.167], [-4.716, 11.02, 12.169], [-4.719, 14.181, 12.158], [-1.58, 4.715, 12.16], [-1.592, 7.889, 12.17], [-1.592, 11.043, 12.166], [-4.722, 4.71, 12.167], [-7.867, 7.862, 12.153], [1.584, 4.711, 12.146], [1.584, 7.88, 12.152], [-1.577, 1.573, 12.152], [-7.265, 14.76, 15.201], [-7.939, 17.686, 15.3], [-10.813, 18.821, 15.008], [-13.765, 20.014, 15.268], [-5.667, 19.403, 14.947], [-8.548, 20.597, 15.226], [-11.47, 21.72, 15.031], [-4.994, 16.567, 15.178], [-6.285, 22.313, 14.748], [-9.222, 23.542, 15.103], [-12.15, 24.63, 14.894], [-6.945, 25.303, 14.841], [-9.939, 26.513, 15.121], [-3.341, 21.303, 14.919], [-5.669, 15.153, 17.81], [-6.286, 18.084, 17.803], [-9.245, 19.148, 17.779], [-12.147, 20.264, 17.841], [-4.028, 19.816, 17.663], [-6.95, 20.971, 17.79], [-9.904, 22.084, 17.689], [-12.794, 23.203, 17.769], [-4.725, 22.714, 17.804], [-7.646, 23.873, 17.82], [-10.572, 25.014, 17.741], [-8.581, 16.2, 17.805], [-11.477, 17.349, 17.744], [-11.3, 27.94, 17.801], [-7.247, 14.779, 20.442], [-7.922, 17.704, 20.442], [-10.847, 18.829, 20.442], [-13.772, 19.954, 20.442], [-5.672, 19.504, 20.442], [-8.597, 20.629, 20.442], [-11.522, 21.754, 20.442], [-4.998, 16.579, 20.442], [-6.347, 22.428, 20.442], [-9.272, 23.553, 20.442], [-12.197, 24.678, 20.442], [-7.022, 25.353, 20.442], [-9.947, 26.478, 20.442], [-3.423, 21.304, 20.442], [-5.523, 15.004, 23.228], [-6.198, 17.929, 23.228], [-9.122, 19.054, 23.228], [-12.047, 20.179, 23.228], [-3.948, 19.729, 23.228], [-6.872, 20.854, 23.228], [-9.797, 21.979, 23.228], [-12.722, 23.104, 23.228], [-4.623, 22.654, 23.228], [-7.547, 23.778, 23.228], [-10.472, 24.903, 23.228], [-8.447, 16.129, 23.228], [-11.372, 17.254, 23.228], [-11.147, 27.828, 23.228]]}, "work_of_adhesion_is_capped": "The calculated work to part is larger than the metal's own work of cohesion, so the work of adhesion is the latter. The work to part is the interface's, and a margin of under about 0.1 J/m² doesn't settle which would break first.", "run_times": ["search of a film's placings with PET-MAD (144 atoms): 66 s on 16 vCPUs (AMD EPYC).", "r²SCAN+rVV10 relaxation of a slab, 5 runs (56 to 144 atoms): 65 to 642 s each on 16 vCPUs (AMD EPYC, Intel Xeon)."]}